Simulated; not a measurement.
{"formula": "Rh2GeBi", "space_group": "Pmc2_1", "property": "electric field gradients and quadrupole couplings", "method": {"name": "r²SCAN", "program": "dft", "known_error": "In our tests on 74 crystals, 83 quadrupole couplings of various elements lay typically 10% from the measured ones, and within 25% four times in five, though small ones can be far off."}, "notes": ["The gradients are for atoms at rest. Vzz is the tensor's principal value of largest size. A coupling is the size of eQVzz/h, for the isotope's tabulated quadrupole moment Q (Stone, IAEA, INDC(NDS)-0833, 2021, and for Bi arXiv:2503.19488). A site's number counts its element's sites in the structure's order. The gradients are calculated with harder PAW data than usual, which can change the gradients at elements other than Bi by about a tenth.", "Spin–orbit coupling is left out, which can move the gradients at and beside Bi. In our tests it moved some heavy elements' by next to nothing, and Bi's in Bi₂Se₃ by over half."], "caution": "Some of these results are doubtful; see the notes after them.", "values": {"sites": {"Rh1": {"Vzz_1e21_V_per_m2": 3.6, "asymmetry": 0.86}, "Rh2": {"Vzz_1e21_V_per_m2": 2.53, "asymmetry": 0.62}, "Ge": {"Vzz_1e21_V_per_m2": 15.0, "asymmetry": 0.43, "isotope": "73Ge", "quadrupole_coupling_size_MHz": 71.1, "highest_NQR_line_MHz": 11.7}, "Bi": {"Vzz_1e21_V_per_m2": 23.1, "asymmetry": 0.76, "Vzz_axis": "at 87° to its shortest bond (to Rh)", "isotope": "209Bi", "quadrupole_coupling_size_MHz": 235, "highest_NQR_line_MHz": 37.3}}}, "structure": {"cell": {"a": 3.755, "b": 6.697, "c": 5.78}, "sites": [["Rh", "2a", 0, 0.0914, 0], ["Rh", "2b", 0.5, 0.4683, 0.0304], ["Ge", "2a", 0, 0.3677, 0.7442], ["Bi", "2b", 0.5, 0.1591, 0.3386]], "relaxed_in": "r²SCAN", "starting_structure": "a calculated one from the Open Quantum Materials Database"}, "ground_state": {"method": "r²SCAN", "program": "dft", "energy_above_hull_meV_per_atom": 81, "magnetic_order": "none"}, "notes_on_the_results": {"notes": ["By Löwdin's projections, Bi's p orbital along the axis of Vzz holds 0.97 electrons, and the two across it 1.06 each on average. These counts move charge from anions to cations, so they compare only between sites with like neighbours, and to about 0.03 electron. In our tests an imbalance of under 0.2 electron followed the gradient poorly.", "At Rh1, Rh2 and Ge, a coarser mesh of k-points may change the gradient by up to a quarter, or by 0.04 × 10²¹ V/m² where it is small.", "Where the asymmetry is near 1, Vzz's sign and axis say little."]}, "run_times": {"this_property": ["r²SCAN single point with electric field gradients, 2 runs (8 atoms, 800 eV cutoff): 88 s (1,232 k-points) and 2.5 min (2,700 k-points) on 16 vCPUs (Intel Xeon).", "r²SCAN single point (8 atoms, 588 k-points): 1.7 min on 4 vCPUs (Intel Xeon).", "Together these used 70 vCPU-minutes."]}}